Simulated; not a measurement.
{"formula": "CeGeOS2", "space_group": "P2_1/m", "property": "magnetic ground state among collinear orders", "method": {"name": "r²SCAN", "program": "dft", "known_error": "On compounds of Ce, Yb and the actinides in our tests, it told rightly whether a magnet has a net moment or is an antiferromagnet in 29 of 41, and gave moments to 30 of 43 that have no magnetic order. Its competing phases and elements may have used any of our builds. Put on one zero, their energies agreed within 0.13 meV per atom in nine of ten, but about one magnetic run in fifty ended in another state."}, "notes": ["r²SCAN leaves the 4f electron of trivalent Ce at the Fermi level, which can make an insulator a metal. A partly filled 4f shell has several states in r²SCAN, and a calculation can end in one that is up to 0.1 eV per atom above the lowest."], "structure": {"cell": {"a": 4.003, "b": 3.809, "c": 12.195, "beta": 99.33}, "sites": [["Ce", "2e", 0.2025, 0.25, 0.3923], ["Ge", "2e", 0.5835, 0.25, 0.8906], ["O", "2e", 0.7521, 0.25, 0.5019], ["S", "2e", 0.0675, 0.25, 0.1435], ["S", "2e", 0.3476, 0.25, 0.6988]], "relaxed_in": "r²SCAN", "starting_structure": "a calculated one, made by putting other elements into a structure from the Materials Project or the Crystallography Open Database and relaxing it with the learned potential PET-OMat"}, "values": {"magnetic_order": "none", "kind_of_order_is_decided_in_this_method": true, "net_moment_μB_per_formula_unit": 0.0}, "ground_state": {"method": "r²SCAN", "program": "dft", "energy_above_hull_meV_per_atom": 46}, "notes_on_the_results": {"notes": ["The crystal's relaxation began in space group P4/nmm with 10 atoms in the primitive cell, and didn't keep that symmetry.", "No lower state came from starting with parallel or opposed spins."]}}